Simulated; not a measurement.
{"formula": "Zr2GeSi", "space_group": "P2_1/m", "property": "band gap", "method": {"name": "HSE06, without phonons or spin–orbit coupling", "program": "dft", "known_error": "In our tests HSE06 closed several narrow gaps, of up to 0.3 eV, and an optical one of 0.75 eV. A zero can also be false where the real crystal has a lower symmetry."}, "structure": {"cell": {"a": 5.372, "b": 3.803, "c": 7.596, "beta": 110.54}, "sites": [["Zr", "2e", 0.2102, 0.25, 0.4246], ["Zr", "2e", 0.7228, 0.25, 0.9309], ["Ge", "2e", 0.6256, 0.25, 0.2911], ["Si", "2e", 0.1264, 0.25, 0.7912]], "relaxed_in": "r²SCAN", "starting_structure": "a calculated one from the Alexandria database"}, "values": {"band_gap_eV": 0.0}, "ground_state": {"method": "r²SCAN", "program": "dft", "energy_above_hull_meV_per_atom": 16, "band_gap_eV": 0.0, "magnetic_order": "none"}, "notes_on_the_results": {"notes": ["The remaining notes are on the crystal's structure and ground state.", "The crystal lies 16 meV per atom above another structure of this formula, one from OQMD in space group P2_1/m too but with its atoms arranged differently."]}, "run_times": {"this_property": ["HSE06 single point with band energies (8 atoms, 96 k-points, bands at 11 k-points): 22 s on 16 vCPUs (AMD EPYC)."]}}